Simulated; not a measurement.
{"formula": "BaSnTe2", "space_group": "P2_1/c", "property": "electronic permittivity and Born charges", "method": {"name": "HSE06 perturbation theory, with the ions held, on the structure from r²SCAN+rVV10", "program": "dft", "known_error": "In our tests of HSE06 on 19 crystals without moments, the electronic permittivity was typically 2% from the measured one, and at worst 35% too low."}, "notes": ["The structure's stability wasn't tested in HSE06.", "The values leave out spin–orbit coupling.", "The remaining notes are on the crystal's structure and ground state.", "The gap in r²SCAN+rVV10 is typically 20 to 30% too narrow, by our tests."], "caution": "Some of these results are doubtful; see the notes after them.", "values": {"electronic_permittivity": null, "refractive_index": null, "principal_refractive_indices": null, "birefringence": null, "reflectance_below_the_gap": null, "electronic_polarisability_Å3_per_formula_unit": null, "electronic_permittivity_tensor": null, "born_charges_e": null}, "structure": {"cell": {"a": 6.802, "b": 12.942, "c": 6.847, "beta": 98.03}, "sites": [["Ba", "4e", 0.1082, 0.1045, 0.2879], ["Sn", "4e", 0.5773, 0.135, 0.8346], ["Te", "4e", 0.1495, 0.1306, 0.7961], ["Te", "4e", 0.3848, 0.6433, 0.0989]], "relaxed_in": "r²SCAN+rVV10", "starting_structure": "a guess, made by putting other elements into another crystal's structure, and relaxing or resizing it with learned potentials"}, "ground_state": {"method": "r²SCAN+rVV10", "program": "dft", "energy_above_hull_meV_per_atom": 24, "magnetic_order": "none"}, "notes_on_the_results": {"notes": ["Those differ slightly, which adds to the error of any difference between the runs, and can by itself fail a check.", "The numbers that follow are only as calculated, and are too unsure to count as results. The response to a field didn't converge with the k-points of our usual mesh, and a run on a finer one gave no result.", "Electronic permittivity ε∞, with the ions held: 7.96 along b, and from 7.90 to 9.29 in the plane of a and c, with a mean of 8.39. Well below the gap and above the vibrations, the mean gives a refractive index of 2.896, and the birefringence is 0.237.", "Born charges in e, as means over directions: Ba +2.84 (principal values +2.64, +2.76 and +3.13), Sn +2.38 (principal values +1.19, +2.71 and +3.23), Te1 −2.51 (principal values −3.29, −2.22 and −2.03), Te2 −2.71 (principal values −3.89, −2.42 and −1.80).", "The remaining notes are on the crystal's structure and ground state.", "The crystal's relaxation moved far from the starting structure."]}, "run_times": {"this_property": ["HSE06 single point (16 atoms, 8 k-points): 14 s on 16 vCPUs (AMD EPYC).", "HSE06 DFPT permittivity and Born charges with their ground state (16 atoms, 8 k-points): 9.8 min on 32 vCPUs (AMD EPYC).", "r²SCAN DFPT permittivity and Born charges with their ground state (16 atoms, 8 k-points): 59 s on 16 vCPUs (AMD EPYC).", "r²SCAN DFPT permittivity and Born charges with their ground state (16 atoms, 36 k-points, 256-point k-mesh for the density and further k-points of its own for the field's response): 14 min on 16 vCPUs (Intel Xeon).", "HSE06 DFPT permittivity and Born charges with their ground state, unfinished (16 atoms, 32 k-points): 10 h on 32 vCPUs (AMD EPYC).", "Together these used 329 vCPU-hours."]}}